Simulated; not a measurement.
{"formula": "Sr6P3N", "space_group": "R-3", "property": "lattice thermal conductivity", "of": {"temperature_K": 300}, "method": {"name": "the phonons' Boltzmann equation with three-phonon, four-phonon and isotope scattering, and wave-like tunnelling between branches, on forces from r²SCAN+rVV10", "program": "The DFT code, phono3py 4.13 and FourPhonon 1.3, with our own scripts for the force constants", "known_error": "In our test of r²SCAN near 300 K on 44 crystals that are bonded in three dimensions, it lay typically 13% above single crystals' measured values and 50% above polycrystals', and one in ten was off by a factor of 2."}, "notes": ["The crystal is taken as perfectly ordered, and any mixing of its elements on one kind of site, as in a solid solution, would usually lower the conductivity, and greatly if their masses differ widely.", "The conductivity is a mean over directions, for the perfect lattice as it is at 0 K, whether or not that survives to this temperature.", "The force constants were fitted to the forces in 70 randomly displaced supercells, with Born charges found by perturbation theory with r²SCAN.", "The strongest bonds set the cubic forces' share, which says little of a loosely held atom.", "The carriers' medians are weighted by the heat that each mode carries, and that of the free path needn't be the product of the other two. These medians follow whichever modes still carry the heat, so more scattering can raise them.", "Branches are counted from the lowest at each wavevector.", "The phonons' mesh has 375 wavevectors, and a listed mode's share of the heat is that of all its equivalent wavevectors together. The modes nearest Γ also stand for the longer waves that the mesh misses, so their shares, and those of the lowest frequencies, depend on the mesh.", "Tunnelling between branches is in the conductivity, and is left out of the shares of the heat and of the medians.", "An element's sites are numbered in the order in which the structure lists them.", "Wavevectors q are in the reciprocal axes of the conventional cell.", "The remaining notes are on the crystal's structure and ground state.", "The gap in r²SCAN+rVV10 is typically 20 to 30% too narrow, by our tests."], "structure": {"cell": {"a": 12.554, "c": 13.721}, "sites": [["Sr", "18f", 0.0308, 0.1982, 0.4008], ["Sr", "18f", 0.0307, 0.186, 0.8943], ["P", "18f", 0.0477, 0.2708, 0.1898], ["N", "3a", 0, 0, 0], ["N", "3b", 0, 0, 0.5]], "relaxed_in": "r²SCAN+rVV10", "starting_structure": "a calculated one from the Open Quantum Materials Database"}, "values": {"conductivity_W_per_m_K": 2.4, "conductivity_by_axis_W_per_m_K": {"a": 2.5, "b": 2.5, "c": 2.4}, "isotopically_pure_conductivity_W_per_m_K": 2.5, "conductivity_in_100_nm_grains_W_per_m_K": 1.6, "conductivity_by_axis_within_one_100_nm_grain_W_per_m_K": {"a": 1.6, "b": 1.6, "c": 1.7}, "frequency_below_which_heat_is_carried_in_100_nm_grains_cm-1": {"50%": 42, "90%": 104}, "percent_of_heat_by_the_lowest_three_branches_in_100_nm_grains": 56, "lattice_thermal_diffusivity_mm2_per_s": 2.0, "isochoric_heat_capacity_MJ_per_m3_K": 1.25, "heat_carriers": {"median_free_path_nm": 41, "median_speed_km_per_s": 2.0, "median_lifetime_ps": 19, "percent_of_heat_capacity_that_carries_half_the_heat": 0.76}, "frequency_below_which_heat_is_carried_cm-1": {"50%": 34, "90%": 83}, "percent_of_heat_by_frequency_cm-1": {"0 to 20": 23, "20 to 40": 39, "40 to 60": 19, "60 to 80": 9, "80 to 100": 4, "100 to 120": 2, "over 120": 5}, "percent_of_heat_by_branch": {"1": 17, "2": 29, "3": 23, "4": 4, "5": 4, "6": 4, "7 to 60": 18}, "modes_that_carry_the_most_heat": [{"branch": 2, "at": "q = (1/5, 0, 0)", "equivalent_wavevectors": 6, "frequency_cm-1": 16, "speed_km_per_s": 2.6, "lifetime_ps": 100, "percent_of_heat": 6.5}, {"branch": 3, "at": "q = (1/5, 0, 0)", "equivalent_wavevectors": 6, "frequency_cm-1": 28, "speed_km_per_s": 4.3, "lifetime_ps": 34, "percent_of_heat": 6.0}, {"branch": 3, "at": "q = (0, 1/5, 1/5)", "equivalent_wavevectors": 6, "frequency_cm-1": 34, "speed_km_per_s": 4.2, "lifetime_ps": 32, "percent_of_heat": 4.2}, {"branch": 2, "at": "q = (1/5, 0, 1/5)", "equivalent_wavevectors": 6, "frequency_cm-1": 19, "speed_km_per_s": 2.7, "lifetime_ps": 59, "percent_of_heat": 3.3}, {"branch": 3, "at": "q = (1/5, 0, 1/5)", "equivalent_wavevectors": 6, "frequency_cm-1": 32, "speed_km_per_s": 4.0, "lifetime_ps": 27, "percent_of_heat": 3.2}, {"branch": 3, "at": "q = (0, 0, 1/5)", "equivalent_wavevectors": 2, "frequency_cm-1": 15, "speed_km_per_s": 3.2, "lifetime_ps": 86, "percent_of_heat": 2.3}, {"branch": 1, "at": "q = (1/5, 0, 0)", "equivalent_wavevectors": 6, "frequency_cm-1": 11, "speed_km_per_s": 1.9, "lifetime_ps": 57, "percent_of_heat": 2.0}, {"branch": 1, "at": "q = (1/5, 0, 1/5)", "equivalent_wavevectors": 6, "frequency_cm-1": 13, "speed_km_per_s": 2.0, "lifetime_ps": 59, "percent_of_heat": 1.8}], "heat_capacity_weighted_anharmonic_linewidth_percent_of_frequency": 2.3, "cubic_forces_at_classical_thermal_displacements_percent_of_harmonic": 18, "four_phonon_percent_of_heat_carrying_phonons_scattering": 6, "tunnelling_percent_of_conductivity": 10}, "ground_state": {"method": "r²SCAN+rVV10", "program": "dft", "energy_above_hull_meV_per_atom": 55, "magnetic_order": "none"}, "notes_on_the_results": {"notes": ["The conductivity would be 6% higher without four-phonon scattering, and 1% lower in the relaxation-time approximation.", "Our own correction for the longest sound waves, which phono3py's mesh samples poorly, gives 13% of the conductivity.", "The grains' walls are taken to scatter every phonon. The conductivity in grains includes 0.24 W/(m K) of tunnelling, which was calculated again with the walls' scattering added to the modes' widths. The values by axis within one grain include tunnelling.", "Tunnelling isn't calculated again for the mean values without four-phonon scattering and with one isotope of each element, but is held at 0.24 W/(m K).", "By the fitted force constants, the lowest optical mode at Γ is 42 cm⁻¹, with 84% of its kinetic energy on Sr (58% on Sr2 and 26% on Sr1) and 15% on P; and the lowest mode of the waves that double the cell, at q = (0, 0, 3/2), is 33 cm⁻¹, with 79% of its kinetic energy on Sr (43% on Sr1 and 36% on Sr2) and 21% on P. Under 40 cm⁻¹ the fit can be off by tens of cm⁻¹, and can hide a weak instability. A mode can be low because its atoms are heavy, so these shares needn't show which atom is held most loosely.", "A separate calculation of its harmonic spectrum, by frozen waves, found no imaginary mode at its own wavevectors."]}, "run_times": {"this_property": ["Drawing of randomly displaced supercells: 3 s on 4 vCPUs (Intel Xeon).", "r²SCAN+rVV10 single point, 74 runs: from 10 s (60 atoms, 4 k-points) to 58 s (100 atoms, 2×2×2 k-mesh) on 16 vCPUs (AMD EPYC), summing to 28 min.", "r²SCAN DFPT permittivity and Born charges with their ground state (20 atoms, 54 k-points, further k-points of its own for the field's response): 47 s on 16 vCPUs (AMD EPYC).", "phono3py and FourPhonon, phonon Boltzmann transport with three-phonon scattering and randomly sampled four-phonon processes, after a fit of force constants to given forces (20 atoms, 375 three-phonon q-points): 4.0 min on 16 vCPUs (AMD EPYC).", "Together these used 8.8 vCPU-hours."]}}